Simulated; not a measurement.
{"formula": "Ba3Nb2O7", "space_group": "I4/mmm", "property": "orbital make-up of the electronic states", "method": {"name": "r²SCAN, with Löwdin's projections of the states", "program": "our DFT code", "known_error": "In our tests on 61 crystals, our DFT code and VASP agreed within 0.05 eV on a centre and 1 point on a share nine times in ten, but another choice of orbitals often changes a share by 10 to 60% of itself, and typically moves a centre by 0.1 eV, or by 0.3 for an early metal's d and 0.7 for a metal's p."}, "notes": ["Our DFT code projects the states on free atoms' orbitals, made orthogonal by Löwdin's method, and our own script averages over energy, so counts and shares are approximate.", "A shell's centre is the mean energy of the middle 80% of its filled states, over all its element's atoms, and its marks are the means around their 10% and 90% points. Its count includes its share of the bonds, so a formally empty shell has one too.", "What a shell has below the lowest energy that is counted, as in the 2s bands of N, O and F, is left out, so its count can be short.", "Energies are from the Fermi level, and states are counted down to −12 eV, or −17 for Ba 5p. A shell may have gaps between its marks, so its centre is a mean and needn't be a level. Weight in a distant band can pull a mark far out, and the centre too.", "Densities of states are of both spins, and are converged to about 5%, except beside narrow peaks and in dips. Those at the Fermi level are averaged over about 0.1 eV, so beside a steep edge they take in its tail.", "The rest of the states lies in shells that aren't named, such as most elements' outer s, or in no orbital, as between the atoms. Most metals' empty p shells aren't projected on, so their neighbours' counts and shares take in part of that weight.", "The empty d shell of Ba is projected on for the shares, and not for the counts.", "The d shell of Ba is wide enough to take in part of the neighbours' states, so its weight at the Fermi level can be too high.", "These states are calculated without spin–orbit coupling, which would split Ba 5p."], "values": {"filled_shells": {"Ba 5p": {"electrons_per_atom": 5.9, "centre_eV": -14.1, "lower_mark_eV": -14.4, "upper_mark_eV": -12.9}, "Nb 4d": {"electrons_per_atom": 2.9, "centre_eV": -5.06, "lower_mark_eV": -7.8, "upper_mark_eV": -0.2}, "O 2p": {"electrons_per_atom": 5.0, "centre_eV": -5.45, "lower_mark_eV": -7.3, "upper_mark_eV": -4.1}}, "states_at_the_fermi_level_per_eV_per_atom": 0.23, "mean_states_per_eV_per_atom_in_ranges_from_the_fermi_level": {"−1.5 to 0 eV": 0.11, "−0.3 to 0 eV": 0.29, "0 to 0.3 eV": 0.22, "0 to 1.5 eV": 0.45}, "shares_at_the_fermi_level_percent": {"Nb 4d": 77, "O 2p": 13, "Ba 5d": 8, "the rest": 2}, "states_at_the_fermi_level_per_eV_per_atom_of_its_element": {"Ba 5d": 0.069, "Nb 4d": 1.07, "O 2p": 0.05}}, "structure": {"cell": {"a": 4.093, "c": 21.657}, "sites": [["Ba", "2a", 0, 0, 0], ["Ba", "4e", 0, 0, 0.1857], ["Nb", "4e", 0, 0, 0.405], ["O", "2b", 0, 0, 0.5], ["O", "4e", 0, 0, 0.3095], ["O", "8g", 0, 0.5, 0.095]], "relaxed_in": "r²SCAN", "starting_structure": "a calculated one, made by putting other elements into a structure from the Materials Project or the Crystallography Open Database and relaxing it with the learned potential PET-OMat"}, "ground_state": {"method": "r²SCAN", "program": "our DFT code", "energy_above_hull_meV_per_atom": 0, "magnetic_order": "none"}, "notes_on_the_results": {"notes": ["Within 1.5 eV of the Fermi level the density of states, per eV and atom and averaged over about 0.1 eV, is highest (0.72) at +1.25 eV. Unaveraged, it is under 0.002, as in a gap or a very light band, from about −3.73 to −1.13 eV."]}, "run_times": {"this_property": ["Our DFT code, r²SCAN single point with density of states, 2 runs (12 atoms, 9×9×9 k-mesh, 16×16×16 k-mesh for the density of states): 25 to 32 s each on 16 vCPUs (AMD EPYC).", "Of these, the runs added for the analysis of the shells (methods run: r²SCAN) used 6.7 vCPU-minutes.", "Of these, the runs added for the analysis of the Fermi level (methods run: r²SCAN) used 8.5 vCPU-minutes.", "A calculation may also rest on runs that weren't added for it."]}}